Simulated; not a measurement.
{"formula": "Cu2CdSiSe2S2", "space_group": "C2", "property": "point defect", "of": {"defect": "interstitial H"}, "method": {"name": "HSE06 supercell at one k-point, with the atoms held where r²SCAN left them after a search in PBEsol, and corrected for its size", "program": "VASP 6.6.1, with our DFT code for the band gap and the permittivities, our DFT code for the step to the valence-band top, and pydefect 0.10.1 for the correction", "known_error": "Hydrogen's levels were 0.09 eV from measured ones on average in eight semiconductors. Any check of this hybrid's levels against measurement, here or in the notes, used r²SCAN's step from the supercell's highest filled level to the valence-band top. None was repeated with the hybrid's own step, which is used here. That step is calculated in our DFT code, and is taken to be the same in VASP."}, "notes": ["Charges from +1 to −1 were calculated, in a supercell of 48 atoms whose images lie 10.3 Å apart. There, at one mean-value k-point, away from Γ, VASP relaxed twelve defect structures with PBEsol, and then, with r²SCAN, the best at each charge that the defect held. A relaxation stops, often at its first step in the second functional, once it is predicted to gain under 4 meV more in the first or 8 meV in the second, and that gain is counted. One that runs out of steps may have up to 50 meV left. The size correction (after Kumagai and Oba) uses a static permittivity of 9.6 to 10.7 by axis.", "Only its likeliest places were calculated, so a lower one may have been missed. Only the nearest neighbours are listed, so longer bonds may be left out.", "The remaining notes are on the crystal's structure and ground state.", "r²SCAN puts Cu's and Ag's filled d levels too high, so such a compound's gap is typically 0.6 to 1.1 eV too narrow, and can close."], "values": {"host_band_gap_eV": 1.86, "stable_charges": [1, -1], "transition_levels": [{"charges": "+1/-1", "above_valence_band_eV": 1.04, "below_conduction_band_eV": 0.82}]}, "structure": {"cell": {"a": 11.878, "b": 5.59, "c": 5.598, "beta": 117.18}, "sites": [["Cu", "4c", 0.2504, 0, 0.2791], ["Cd", "2a", 0, 0.4972, 0], ["Si", "2b", 0, 0.018, 0.5], ["Se", "4c", 0.1342, 0.7866, 0.8546], ["S", "4c", 0.1269, 0.2277, 0.4059]], "relaxed_in": "r²SCAN", "starting_structure": "a calculated one from the Open Quantum Materials Database"}, "ground_state": {"method": "r²SCAN", "program": "our DFT code", "energy_above_hull_meV_per_atom": 12, "magnetic_order": "none"}, "notes_on_the_results": {"notes": ["VASP then ran HSE06 on two of the defect's structures and on the perfect cell, with the atoms held. Those are the states that were stable in r²SCAN or might become so, and the hybrid hasn't tested any other charge. The valence-band top is the perfect cell's highest level, moved by HSE06's own step from its k-point to the true top, and the gap of 1.9 eV is HSE06's by our DFT code. The step from the perfect cell's highest filled level to the valence-band top is 0.23 eV, by two HSE06 runs in our DFT code on r²SCAN's structures: the perfect supercell at its one k-point, and the crystal's own cell on a k-mesh. Having only one k-point shifts that level, usually downwards through the exact exchange, and counting the step from it cancels that error.", "As the Fermi level rises through the gap, the defect's charge goes from +1 to −1. (+1/−1) lies 1.04 eV above the valence-band top and 0.82 eV below the conduction-band bottom. It takes more than one electron at once (negative U), and there the charge 0 lies 0.80 eV higher by a hydrogen-like estimate.", "Counting from the valence-band top, the study from r²SCAN's energies, in the same gap, has (+1/−1) at 1.03 eV.", "At a charge of +1, it has 1 S at 1.39 Å, and one Cu atom has moved 0.7 Å away from it. At a charge of −1, it has 1 Si at 1.48 Å."]}, "run_times": {"this_property": ["Our DFT code, r²SCAN single point (8 atoms, 60 k-points): 9 s on 4 vCPUs (Intel Xeon 6975P-C).", "Our DFT code, HSE06 single point with band energies (8 atoms, 5×5×5 k-mesh, bands at 2 k-points): 2.1 min on 16 vCPUs (AMD EPYC).", "Our DFT code, r²SCAN single point with band energies (8 atoms, 128 k-points, bands at 4 k-points): 16 s on 4 vCPUs (AMD EPYC).", "Our DFT code, r²SCAN DFPT Γ-point phonons, permittivity and Born charges with their ground state (8 atoms, 128 k-points, 363-point k-mesh for the density and further k-points of its own for the field's response): 6.0 min on 4 vCPUs (Intel Xeon 6975P-C).", "pydefect, finite-size charge corrections, 15 runs: 2 to 4 s each on 4 vCPUs, summing to 38 s.", "Our DFT code, HSE06 single point of the perfect supercell for the step to the valence-band top (48 atoms, 1 k-point): 87 s on 16 vCPUs (Intel Xeon).", "Our DFT code, HSE06 single point with band edges for the step to the valence-band top (8 atoms, 125 k-points): 99 s on 16 vCPUs (Intel Xeon).", "Its runs, timed or not, include those on the perfect crystal, and the semilocal search for the defect's structures."]}}